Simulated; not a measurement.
{"formula": "ZnSn0.875Si0.125As2", "space_group": "I-42d", "property": "random alloy", "of": {"alloy": "ZnSn1-xSixAs2", "x": 0.125}, "method": {"name": "r²SCAN+rVV10 on a special quasirandom cell of 96 atoms, at 0 K and without the entropy of mixing; the gap is HSE06's without spin–orbit coupling, self-consistent on one k-point, plus what a dense mesh adds in the end members, and with degenerate band edges averaged", "program": "The DFT code, and icet 4.0 for the arrangement", "known_error": "In our tests on 14 alloys of tetrahedral semiconductors, the gap (with spin–orbit coupling, where that was calculated) was on average 0.2 eV narrower than the measured one (mostly at low temperature); and six alloys' interaction parameters lay on average 0.03 eV from those fitted to phase diagrams, usually above."}, "notes": ["In our tests two codes' mixing energies differed by up to 1.3 meV per atom, which here would be 0.05 eV in the interaction parameter.", "The cell holds only 3 Si atoms, so it is a rough stand-in for a random alloy, above all for the bowing.", "The distances are means over each shared site's 4 nearest atoms."], "values": {"band_gap_eV": 0.9, "band_gap_with_spin_orbit_eV": 0.81, "gap_type": "direct", "valence_top_at": "Γ", "conduction_bottom_at": "Γ", "bowing_at_this_x_eV": 0.33, "end_members_gaps_in_this_structure_eV": {"ZnSnAs2": 0.76, "ZnSiAs2": 1.75}, "mixing_energy_meV_per_atom": 5.7, "interaction_parameter_eV_per_shared_site": 0.207, "formation_energy_eV_per_atom": -0.245, "density_g_per_cm3": 5.47, "volume_Å3_per_atom": 24.48, "volume_above_vegards_law_percent": 0.0, "mean_nearest_neighbour_distances_Å": {"Sn–As": 2.61, "Si–As": 2.4}}, "structure": {"cell": {"a": 5.805, "c": 11.623}, "sites": [["Zn", "4a", 0, 0, 0], [{"Sn": 0.875, "Si": 0.125}, "4b", 0, 0, 0.5], ["As", "8d", 0.2306, 0.25, 0.125]], "relaxed_in": "r²SCAN+rVV10", "starting_structure": "one between the relaxed ZnSnAs2 and ZnSiAs2, both begun in the structure of ZnSnAs2, which is a measured one from the Crystallography Open Database"}, "ground_state": {"method": "r²SCAN+rVV10", "program": "dft", "energy_above_hull_meV_per_atom": 6}, "notes_on_the_results": {"notes": ["The gap with spin–orbit coupling is HSE06's, less the 0.09 eV that the coupling takes from r²SCAN+rVV10's gap in this cell.", "Two conduction states at Γ cross in this series. One is zinc blende's s-like state, which is the lower of the two in ZnSnAs2. The cations' order folds the other to Γ from zinc blende's zone boundary, and it's the lower in ZnSiAs2, whose least gap needn't be at Γ. This cell's edge is the s-like one, by an unfolding of its semilocal levels onto zinc blende, with the shift that HSE06 gives them in the end members. The bowing is taken between the end members' HSE06 gaps to that same state, which are 0.76 eV in ZnSnAs2 and 2.16 in ZnSiAs2.", "The structure is the supercell's average, in ZnSnAs2's symmetry, and the atoms lie up to 0.27 Å from its sites. A learned potential took the relaxation's first steps, and DFT finished it.", "The formation energy is relative to hcp Zn, grey Sn, diamond Si and grey As."]}, "run_times": {"this_property": ["r²SCAN+rVV10 single point, 6 runs (8 atoms): from 6 s (75 k-points) to 12 s (75 k-points, spin-polarised) on 4 vCPUs (AMD EPYC), summing to 54 s.", "r²SCAN+rVV10 relaxation (8 atoms, 5×5×5 k-mesh, 5 steps): 11 s on 4 vCPUs (AMD EPYC).", "r²SCAN+rVV10 single point with band energies, 2 runs (8 atoms, 147 k-points): 7 s (bands at 3 k-points) and 15 s (bands at 70 k-points) on 4 vCPUs (AMD EPYC).", "r²SCAN+rVV10+SOC single point with band energies, 2 runs (8 atoms, 75 k-points): 11 s (bands at 8 k-points) and 13 s (with a search for the band edges over many further k-points) on 16 vCPUs (AMD EPYC).", "The learned potential PET-MAD, first guess at the structure, which DFT may not use (8 atoms): 14 s on 4 vCPUs (AMD EPYC).", "r²SCAN+rVV10 single point, 5 runs (8 atoms): from 11 s (96 k-points) to 27 s (75 k-points, spin-polarised) on 4 vCPUs, summing to 1.7 min.", "r²SCAN+rVV10 relaxation, 2 runs (8 atoms, 5 steps): 14 s (32 k-points) and 16 s (75 k-points) on 4 vCPUs (Intel Xeon).", "r²SCAN+rVV10 relaxation (96 atoms, 2×2×2 k-mesh, 5 steps): 3.9 min on 16 vCPUs (Intel Xeon).", "r²SCAN+rVV10 single point with band energies, 4 runs (8 atoms): from 8 s (75 k-points, bands at 11 k-points) to 30 s (75 k-points, bands at 61 k-points) on 4 vCPUs (Intel Xeon), summing to 62 s.", "r²SCAN+rVV10 single point with band energies (96 atoms, 1 k-point, bands at 1 k-point): 49 s on 16 vCPUs (Intel Xeon).", "The learned potential PET-MAD, relaxations of the shaken end members, with the choice of their supercell (96 atoms): 29 s on 4 vCPUs (Intel Xeon).", "HSE06 single point with band energies, 4 runs (8 atoms, bands at 4 k-points): from 15 s (12 k-points) to 62 s (5×5×5 k-mesh) on 16 vCPUs (Intel Xeon), summing to 2.5 min.", "icet and the learned potential PET-MAD, search for a special quasirandom structure, and its relaxation to start DFT from (96 atoms): 26 s on 4 vCPUs (Intel Xeon).", "r²SCAN+rVV10+SOC single point with band energies, 2 runs (8 atoms, 12 k-points, bands at 4 k-points): 37 to 44 s each on 4 vCPUs (Intel Xeon).", "r²SCAN+rVV10+SOC single point with band energies (96 atoms, 1 k-point, bands at 1 k-point): 62 s on 16 vCPUs (AMD EPYC).", "HSE06 single point with unfolded bands (96 atoms, 1 k-point, bands at 1 k-point): 36 min on 32 vCPUs (Intel Xeon).", "HSE06 single point with unfolded bands, 2 runs (8 atoms, 12 k-points, bands at 2 k-points): 2.1 to 2.8 min each on 16 vCPUs (Intel Xeon).", "r²SCAN+rVV10 single point with unfolded bands, 3 runs (bands at 2 k-points): from 13 s (8 atoms, 12 k-points) to 8.0 min (96 atoms, 1 k-point) on 16 vCPUs (Intel Xeon), summing to 8.4 min.", "Together these used 25 vCPU-hours.", "Of these, the runs added for a random alloy's supercell (methods run: r²SCAN+rVV10, a learned potential, HSE06, r²SCAN+rVV10+SOC) used 25 vCPU-hours.", "A calculation may also rest on runs that weren't added for it.", "Its runs, timed or not, include those on its pure end members."]}}